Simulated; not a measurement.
{"formula": "Li2Po", "space_group": "Fm-3m", "property": "refractive index and optical absorption", "method": {"name": "r²SCAN with spin–orbit coupling, by independent particles, with the shift that would give HSE06's gap without the coupling, and without excitons, local fields or phonons", "program": "dft", "known_error": "In our tests it missed 15 measured gaps of compounds of Tl, Pb or Bi by 0.4 eV on average, mostly too low, and eight refractive indices were 4% too high."}, "notes": ["Each transition is smeared by 0.1 eV, which limits how well an onset is placed.", "The remaining notes are on the crystal's structure and ground state.", "Nearly all the compounds of Po from which the hull is built are copies of like elements' compounds, so a missing competing phase is likelier than usual.", "Without spin–orbit coupling, the gap in r²SCAN+rVV10 of a compound of Pb, Bi or Po can be far wider than the real one, as it is in PbTe and Bi₂Te₃.", "With spin–orbit coupling a gap in r²SCAN+rVV10 is usually too narrow, so it needn't be nearer the real one than the gap without."], "caution": "Some of these results are doubtful; see the notes after them.", "values": {"refractive_index_at_long_wavelengths": 2.39, "electronic_permittivity": 5.72, "refractive_index_at_589_nm": 2.68, "abbe_number": null, "onset_of_direct_absorption_at_1_per_μm_eV": 2.02, "onset_above_band_gap_eV": 0.07, "onset_of_direct_absorption_at_10_per_μm_eV": 3.32, "direct_absorption_at_589_nm_per_μm": 1.7, "efficiency_of_an_ideal_solar_cell_0.5_μm_thick_by_direct_absorption_percent": 21.0}, "structure": {"cell": {"a": 6.674}, "sites": [["Li", "8c", 0.25, 0.25, 0.25], ["Po", "4a", 0, 0, 0]], "relaxed_in": "r²SCAN+rVV10", "starting_structure": "a guess, made by putting other elements into another crystal's structure, with its cell estimated from like compounds, by learned potentials and a fit to DFT's volumes"}, "ground_state": {"method": "r²SCAN+rVV10", "program": "dft", "energy_above_hull_meV_per_atom": 0, "magnetic_order": "none"}, "notes_on_the_results": {"notes": ["Every transition is moved up by 0.08 eV, which without the coupling would make the least direct gap 2.69 eV, as in HSE06. The coupling narrows r²SCAN's least direct gap by 0.72 eV, to 1.88 eV, which the shift makes 1.97 eV. It narrows r²SCAN's band gap by 0.74 eV, and the same change turns the 2.69 eV in HSE06 into 1.95 eV.", "Up to 9 eV, the mean ε₂, smoothed by 0.1 eV, has peaks of 12 at 4.8 eV and 8.0 at 6.4 eV.", "Light of 589 nm lies above the direct gap, so the index there is the real part of a complex one, which we haven't tested and which can change fast with the wavelength. The index rises by 0.1229 from 656 to 486 nm, for an Abbe number of 13.7, which doesn't count, since the crystal absorbs at or near those wavelengths.", "Sunlight (AM1.5G) offers 15.7 mA/cm² above the band gap of 1.95 eV, of which a film 500 nm thick on a mirror, with no reflection at its front, absorbs 13.8. With only the radiative loss of a perfect absorber with that gap, a film's efficiency would be 21.0%.", "Without the coupling, by the same functional and shift, absorption would reach 1 per μm at 2.72 eV, which is 0.03 eV above its band gap of 2.69 eV; the index at 589 nm would be 2.53; a film's efficiency would be 8.2%."]}, "run_times": {"this_property": ["r²SCAN single point, 2 runs (3 atoms): 2 s (5×5×5 k-mesh) and 3 s (8×8×8 k-mesh) on 4 vCPUs (Intel Xeon).", "r²SCAN single point with band energies, 2 runs (3 atoms, 5×5×5 k-mesh): 3 s (bands at 47 k-points) and 3 s (bands at 11 k-points) on 4 vCPUs (Intel Xeon).", "HSE06 single point with band energies (3 atoms, 5×5×5 k-mesh, bands at 1 k-point): 6 s on 16 vCPUs (Intel Xeon).", "r²SCAN+SOC single point with band energies (3 atoms, 5×5×5 k-mesh, with a search for the band edges over many further k-points): 15 s on 4 vCPUs (Intel Xeon).", "r²SCAN+SOC single point with independent-particle optics (3 atoms, 6×6×6 k-mesh, 36×36×36 k-mesh for the optics, 30 empty bands): 3.9 min on 16 vCPUs (Intel Xeon).", "r²SCAN single point with independent-particle optics (3 atoms, 6×6×6 k-mesh, 36×36×36 k-mesh for the optics, 15 empty bands): 30 s on 16 vCPUs (Intel Xeon).", "r²SCAN single point with independent-particle optics (3 atoms, 6×6×6 k-mesh, 15 empty bands, k·p interpolation between the k-points): 7 s on 4 vCPUs (Intel Xeon).", "Together these used 74 vCPU-minutes."]}}